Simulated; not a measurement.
{"formula": "Sr5Mg4In4", "space_group": "I4/m", "property": "orbital make-up of the electronic states", "method": {"name": "r²SCAN, with Löwdin's projections of the states", "program": "our DFT code", "known_error": "In our tests on 61 crystals, our DFT code and VASP agreed within 0.05 eV on a centre and 1 point on a share nine times in ten, but another choice of orbitals often changes a share by 10 to 60% of itself, and typically moves a centre by 0.1 eV, or by 0.3 for an early metal's d and 0.7 for a metal's p."}, "notes": ["Our DFT code projects the states on free atoms' orbitals, made orthogonal by Löwdin's method, and our own script averages over energy, so counts and shares are approximate.", "A shell's centre is the mean energy of the middle 80% of its filled states, over all its element's atoms, and its marks are the means around their 10% and 90% points. Its count includes its share of the bonds, so a formally empty shell has one too.", "Energies are from the Fermi level, and states are counted down to −17 eV. A shell may have gaps between its marks, so its centre is a mean and needn't be a level. Weight in a distant band can pull a mark far out, and the centre too.", "Densities of states are of both spins, and are converged to about 5%, except beside narrow peaks and in dips. Those at the Fermi level are averaged over about 0.1 eV, so beside a steep edge they take in its tail.", "The rest of the states lies in shells that aren't named, such as most elements' outer s, or in no orbital, as between the atoms. Most metals' empty p shells aren't projected on, so their neighbours' counts and shares take in part of that weight.", "The empty d shell of Sr is projected on for the shares, and not for the counts.", "The d shell of Sr is wide enough to take in part of the neighbours' states, so its weight at the Fermi level can be too high.", "These states are calculated without spin–orbit coupling, which would split In 5p."], "caution": "The crystal's structure or ground state is in some doubt; see the notes after the results.", "structure": {"cell": {"a": 13.101, "c": 4.889}, "sites": [["Sr", "2a", 0, 0, 0], ["Sr", "8h", 0.295, 0.3638, 0], ["Mg", "8h", 0.1039, 0.568, 0], ["In", "8h", 0.0502, 0.2637, 0]], "relaxed_in": "r²SCAN", "starting_structure": "a calculated one from the Alexandria database"}, "values": {"filled_shells": {"In 5s": {"electrons_per_atom": 1.7, "centre_eV": -5.28, "lower_mark_eV": -6.3, "upper_mark_eV": -2.4}, "In 5p": {"electrons_per_atom": 3.6, "centre_eV": -1.27, "lower_mark_eV": -2.9, "upper_mark_eV": -0.2}}, "states_at_the_fermi_level_per_eV_per_atom": 0.67, "mean_states_per_eV_per_atom_in_ranges_from_the_fermi_level": {"−1.5 to 0 eV": 0.63, "−0.3 to 0 eV": 0.76, "0 to 0.3 eV": 0.55, "0 to 1.5 eV": 0.53}, "shares_at_the_fermi_level_percent": {"In 5p": 55, "Sr 4d": 34, "In 5s": 1, "the rest": 10}, "states_at_the_fermi_level_per_eV_per_atom_of_its_element": {"Sr 4d": 0.58, "In 5s": 0.017, "In 5p": 1.2}}, "ground_state": {"method": "r²SCAN", "program": "our DFT code", "energy_above_hull_meV_per_atom": 37, "magnetic_order": "ferrimagnetic"}, "notes_on_the_results": {"notes": ["Within 1.5 eV of the Fermi level the density of states, per eV and atom and averaged over about 0.1 eV, is highest (0.79) at −0.30 eV. Within 1.5 eV of the Fermi level it is lowest (0.43) at +0.35 eV.", "The remaining notes are on the crystal's structure and ground state.", "DFT often gives a metal weak moments that the real one lacks, so this one's may not be real."]}, "run_times": {"this_property": ["Our DFT code, r²SCAN single point with density of states, 4 runs (13 atoms, 8×8×8 k-mesh, 14×14×14 k-mesh for the density of states, spin-polarised): 4.0 to 4.3 min each on 16 vCPUs (AMD EPYC), summing to 17 min.", "Of these, the runs added for the analysis of the shells (methods run: r²SCAN) used 2.2 vCPU-hours.", "Of these, the runs added for the analysis of the Fermi level (methods run: r²SCAN) used 2.2 vCPU-hours.", "A calculation may also rest on runs that weren't added for it."]}}